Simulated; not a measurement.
{"reaction": "[Hf(OH)₂(H₂O)₆]²⁺ + H₃PO₄ ⇌ [Hf(HPO₄)(H₂O)₆]²⁺ + 2 H₂O", "what": "Exchange of hydroxide, oxide or water for H₃PO₄, to give Hf(IV) with 1 × phosphate, at a net charge of +2", "ligand": {"name": "phosphate", "as_a_neutral_molecule": "H₃PO₄", "SMILES_without_its_movable_protons,_and_with_its_donors_numbered": "[O-:1]P([O-:2])([O-:3])=[O:4]"}, "about": "An equilibrium in water at 25 °C and infinite dilution, of the sort that decides what wet etches, cleans and polishes dissolve and keep in solution. A complex here has one central atom, and is given in its lowest form found, with whatever number of bound waters that has. Ions and ligands are crossed to fill series, so many of these species would really precipitate, polymerise or react further, or form too slowly to be seen, and none of that is considered.", "series": ["Exchange of hydroxide, oxide or water for H₃PO₄, to give M(IV) with 1 × phosphate, at a net charge of +2", "Exchange of hydroxide, oxide or water for L, with a charge of 0, to give Hf(IV) with 1 × L, at a net charge of +2", "Exchange of hydroxide, oxide or water for H₃PO₄, to give Hf(IV) with n × phosphate, at a net charge of +2", "Exchange of hydroxide, oxide or water for H₃PO₄, to give Hf(IV) with 1 × phosphate, at a net charge of q"], "method": {"solvent": "There are two models of the water, both inside a continuum. The fuller one gives each solute 12 explicit outer waters, beyond any that are bound to its centre. The other has no outer waters. The continuum has no hydrogen bonds, and hydrates small or highly charged ions too weakly, so without outer waters a reaction that neutralises charge is often too favourable by many powers of ten.", "structures": "The learned potential OrbMol-v2, with a cheap continuum and corrections from DFT, searched the number of bound waters, the donors, the protons' places, the shape and the conformation. The lowest forms were then relaxed in B3LYP-D4 by PySCF, in C-PCM water with SMD's radii, with def2-SVP on H to F, def2-TZVP on heavier atoms (less the main groups' f functions), and diffuse functions on N, chalcogens and halogens. They were ranked by their free energy in ωB97M-V, the main method, less 8 kJ/mol for each bound water, which is our estimate of its gain from outer waters. The lowest was given outer waters, as were any close second and any likely form with one or two more bound waters, which may last only among outer ones. The lowest of those was then taken, by that method and the potential's vibrations, or by DFT's own where those were in doubt. It's used in every method. The model with no outer waters uses the form from which that cluster was begun, which needn't be its own lowest. Except under its clusters, a species is described below as it is with no outer waters.", "outer_waters": "The learned potential searched about 250 arrangements of the outer waters on that form, and B3LYP-D4 relaxed the whole of the likeliest cluster in which the solute keeps its protons and ligands. Its vibrations are from one-sided differences of DFT's forces, less the potential's estimate of their anharmonic error. A solute X has the chemical potential of X(H₂O)₁₂, less that of (H₂O)₁₂ at a twelfth of the liquid's concentration. One minimum so stands for the liquid's many arrangements. Bound waters may come off as it relaxes, which leaves more than 12 outer ones, and those further ones are subtracted at water's own chemical potential. The solute's conformation isn't searched again among the waters, so it may keep an inner hydrogen bond that they would really open. A free ligand, or an ion with only water's ligands, usually has the mean of two or three independent searches. Any CCSD(T) value with outer waters is ωB97M-V's, plus what CCSD(T) changes in the reaction without them, in which each proton is for this counted as H₃O⁺ less H₂O. There is none if a species has another form among the waters.", "free_energies": "All methods share the terms for nuclear motion: a rigid rotor with B3LYP-D4's unscaled harmonic vibrations, from differences of its forces, with Grimme's free-rotor entropy for modes under about 100 cm⁻¹. Small imaginary wavenumbers, which waters' nearly free turns often give, count as real. The terms include the spin's multiplicity and the symmetry number, which for a complex and its clusters is that of its donors on the nearest ideal polyhedron, halved if it's chiral and its ligand isn't. A linear complex has the whole molecule's, if that is larger. Other forms, conformers and orbital degeneracy aren't counted. Solutes are at 1 mol/L, and water is the pure liquid.", "stand_ins": "So it searched again, with a closed-shell element standing in for the centre, for the outer waters of [Hf(OH)₂(H₂O)₆]²⁺, and for the outer waters of [Hf(HPO₄)(H₂O)₆]²⁺. DFT relaxed both results with the real element, and the second was taken if it was clearly lower or a new form.", "energies": "Final energies are single points by PySCF, in the def2-TZVPD basis with density fitting, in SMD's continuum of water at 25 °C, with SMD18's radii for Br and I and at least 2 Å for each metal. Elements past Kr have def2's scalar-relativistic core potentials, and there is no other relativity, no spin–orbit coupling and no counterpoise correction. The second continuum is C-PCM, with 1.2 times the van der Waals radii (1.32 Å for H, and at least 2.4 Å for metals) and no surface tensions. The values in a vacuum are on the same structures. There most ions with two or more negative charges don't bind their last electrons, which only the basis holds in. CCSD(T) is a composite estimate of its basis limit in a vacuum, with ωB97M-V's solvation energy added: Hartree–Fock in quadruple zeta, MP2's correlation extrapolated from triple and quadruple zeta (both by PySCF), and Psi4's DLPNO-CCSD(T) less its local MP2 in triple zeta, with its normal cut-offs, but for a tight one on pairs and looser ones on triples. The bases are jun-cc-pV(n+d)Z for H, B to F and Al to Cl, cc-pwCVnZ for the d block, and aug-cc-pwCVnZ less its highest diffuse shell for the heavier p block, with core potentials from Cu on. The d block's outer cores and the heavier p block's d shells are correlated, and other cores are frozen. On 14 small reactions of ours, the local approximation was 0.014 eV (0.6% of their mean size) from canonical CCSD(T) on average, and at most 0.04 eV (3%), and bound every complex a little too weakly.", "water": "With outer waters, a water molecule's chemical potential is the step from (H₂O)₁₂ to (H₂O)₁₃, by the means of about 16 searches of each. Without them, it's that of one molecule in the continuum, at 55.34 mol/L.", "properties": "Charges, spins and Wiberg's bond orders are of ωB97M-V's orbitals in SMD, in intrinsic atomic orbitals that are built on the free atoms' Hartree–Fock orbitals. The frontier levels are that calculation's too, where the lowest empty one is often a diffuse state, and the dipole is about the centre of mass.", "tests": "Of 464 species that were searched again with twice the starts, 13 came out over 14 kJ/mol lower with outer waters, which is 2.5 powers of ten in a constant, and 13 as much higher. The largest fall was 25 kJ/mol. Of 925 searches of outer waters on ions that had several, 1 ended over 25 kJ/mol above their middle one, or the lower of two. Such a stray is left out, but wouldn't be noticed in a complex with a ligand, which nearly always has only one. In 189 reactions with no outer waters, ωB97M-V/def2-QZVPPD was 2.9 kJ/mol from the main method on average (4.2% of their free energies' mean size). In 189 reactions with no outer waters, ωB97M-V by Psi4 was 0.9 kJ/mol from the main method on average (1.3% of their free energies' mean size).", "runs": "The runs below include those on rival forms, whose warnings needn't apply to the forms that are used."}, "results": [{"model": "with 12 outer waters", "equation": "[Hf(OH)₂(H₂O)₆]²⁺ + H₃PO₄ ⇌ [Hf(HPO₄)(H₂O)₆]²⁺ + 2 H₂O", "known_error": "We found too few measured constants of this sort to check it. As a rough guide, this is the check of our binding constants. Against 553 binding constants that were measured, or follow from measured constants, ωB97M-V's values with 12 outer waters were 2.5 powers of ten off on average (50% of their mean size), with a mean error of +1.8.", "scatter": "Independent searches of one solute's outer waters scatter by about 6 kJ/mol, which here is a standard deviation of about 1.4 in the value.", "log₁₀ K of exchange": {"ωB97M-V": 7.4, "PBE0-D3(BJ)": 7.0, "r²SCAN-D4": 4.8, "CCSD(T)": 8.6}, "agreement": "The 4 methods agree in sign, and span 3.8, or 51% of ωB97M-V's value. They share the structures and the model of the water, whose errors aren't in that spread."}, {"model": "with no outer waters", "equation": "[Hf(OH)₂(H₂O)₆]²⁺ + H₃PO₄ ⇌ [Hf(HPO₄)(H₂O)₆]²⁺ + 2 H₂O", "known_error": "We found too few measured constants of this sort to check it. As a rough guide, this is the check of our binding constants. Against 553 binding constants that were measured, or follow from measured constants, ωB97M-V's values with no outer waters were 9.3 powers of ten off on average (185% of their mean size), with a mean error of +9.3.", "log₁₀ K of exchange": {"ωB97M-V": 8.3, "PBE0-D3(BJ)": 8.9, "r²SCAN-D4": 7.5, "LC-ωPBE-D3(BJ)": 10.0, "CCSD(T)": 9.6}, "agreement": "The 5 methods agree in sign, and span 2.5, or 30% of ωB97M-V's value. They share the structures and the model of the water, whose errors aren't in that spread.", "in_another_continuum": {"ωB97M-V in C-PCM": 3.6}}], "free_energy's_parts_kJ_per_mol": {"ωB97M-V energy in a vacuum": 115.5, "ωB97M-V SMD solvation": -160.7, "B3LYP-D4 nuclear motion, with spin and symmetry": -2.5, "total with no outer waters": -47.7, "ωB97M-V change to the model with outer waters": 5.3, "total with 12 outer waters": -42.3}, "species": [{"species": "[Hf(OH)₂(H₂O)₆]²⁺", "spin": "singlet", "coordination_number": 8, "shape": "dodecahedral", "bonds_to_the_centre": [{"donor": "OH", "B3LYP-D4_lengths_Å": [2.014, 2.015], "ωB97M-V_bond_orders": [0.83, 0.83]}, {"donor": "H₂O", "B3LYP-D4_lengths_Å": [2.299, 2.301, 2.313, 2.314, 2.368, 2.37], "ωB97M-V_bond_orders": [0.34, 0.34, 0.34, 0.34, 0.3, 0.3]}], "ωB97M-V_charges_e": {"Hf": 1.75, "H₂O, on average": 0.2, "OH, on average": -0.47}, "most_positive_proton": {"on": "O", "ωB97M-V_charge_e": 0.444, "B3LYP-D4_bond_length_Å": 0.971}, "ωB97M-V_levels_eV": {"highest filled": -10.858, "lowest empty": 0.367}, "ωB97M-V_dipole_D": 13.22, "ωB97M-V_SMD_solvation_energy_kJ_per_mol": -984.5, "CCSD_T1_diagnostic": 0.013, "B3LYP-D4_zero_point_energy_kJ_per_mol": 460.3, "symmetry_number": 1.0, "searched": {"relaxations by the learned potential": 264, "constitutions ranked by DFT": 10, "forms that DFT began to relax": 6}, "other_forms": [{"form": "[Hf(OH)₂(H₂O)₅]²⁺", "spin": "singlet", "shape": "pentagonal bipyramidal", "donors": {"H₂O": 5, "OH": 2}, "free_energy_above_it_with_no_outer_waters_kJ_per_mol": {"ωB97M-V": -10.1, "PBE0-D3(BJ)": -17.0, "r²SCAN-D4": -9.5, "LC-ωPBE-D3(BJ)": -16.7}}, {"form": "[Hf(OH)₂(H₂O)₄]²⁺", "spin": "singlet", "shape": "octahedral", "donors": {"OH": 2, "H₂O": 4}, "free_energy_above_it_with_no_outer_waters_kJ_per_mol": {"ωB97M-V": -8.2, "PBE0-D3(BJ)": -18.9, "r²SCAN-D4": -3.6, "LC-ωPBE-D3(BJ)": -21.2}}], "forms_compared_with_outer_waters": {"about": "Each is from its own search, and as DFT left it. Their free energies are by ωB97M-V and the learned potential's vibrations, and are unsure by about 10 kJ/mol. ", "forms": [{"form": "[Hf(OH)₂(H₂O)₆]²⁺", "spin": "singlet", "shape": "dodecahedral", "donors": {"H₂O": 6, "OH": 2}, "free_energy_kJ_per_mol": 0}, {"form": "[Hf(OH)₂(H₂O)₅]²⁺", "spin": "singlet", "shape": "capped trigonal prismatic", "donors": {"H₂O": 5, "OH": 2}, "free_energy_kJ_per_mol": 2}]}, "its_clusters_with_outer_waters": [{"hydrogen_bonds_given_to_the_outer_waters": 8, "hydrogen_bonds_taken_from_them": 2, "ωB97M-V_charge_on_them_e": 0.48, "B3LYP-D4_bonds_to_the_centre_Å": {"OH": [2.056, 2.064], "H₂O": [2.227, 2.276, 2.305, 2.316, 2.347, 2.364]}, "ωB97M-V_chemical_potential_less_that_with_no_outer_waters_kJ_per_mol": -42.9}, {"hydrogen_bonds_given_to_the_outer_waters": 10, "hydrogen_bonds_taken_from_them": 3, "ωB97M-V_charge_on_them_e": 0.54, "B3LYP-D4_bonds_to_the_centre_Å": {"OH": [2.065, 2.069], "H₂O": [2.242, 2.246, 2.3, 2.319, 2.34, 2.371]}, "ωB97M-V_chemical_potential_less_that_with_no_outer_waters_kJ_per_mol": -46.0}]}, {"species": "H₃PO₄", "spin": "singlet", "the_ligands'_movable_protons_are_on": {"phosphoryl O": 3}, "most_positive_proton": {"on": "O", "ωB97M-V_charge_e": 0.447, "B3LYP-D4_bond_length_Å": 0.974}, "ωB97M-V_most_negative_donor's_charge_e": -1.07, "ωB97M-V_levels_eV": {"highest filled": -11.411, "lowest empty": 0.732}, "ωB97M-V_dipole_D": 5.22, "ωB97M-V_SMD_solvation_energy_kJ_per_mol": -77.8, "CCSD_T1_diagnostic": 0.0125, "B3LYP-D4_zero_point_energy_kJ_per_mol": 125.3, "symmetry_number": 1, "searched": {"relaxations by the learned potential": 176, "constitutions ranked by DFT": 1, "forms that DFT began to relax": 5}, "its_clusters_with_outer_waters": [{"hydrogen_bonds_given_to_the_outer_waters": 3, "hydrogen_bonds_taken_from_them": 3, "ωB97M-V_charge_on_them_e": 0.23, "ωB97M-V_chemical_potential_less_that_with_no_outer_waters_kJ_per_mol": -22.8}, {"hydrogen_bonds_given_to_the_outer_waters": 3, "hydrogen_bonds_taken_from_them": 5, "ωB97M-V_charge_on_them_e": 0.2, "ωB97M-V_chemical_potential_less_that_with_no_outer_waters_kJ_per_mol": -31.6}, {"hydrogen_bonds_given_to_the_outer_waters": 3, "hydrogen_bonds_taken_from_them": 4, "ωB97M-V_charge_on_them_e": 0.23, "ωB97M-V_chemical_potential_less_that_with_no_outer_waters_kJ_per_mol": -32.0}]}, {"species": "[Hf(HPO₄)(H₂O)₆]²⁺", "spin": "singlet", "coordination_number": 8, "shape": "dodecahedral", "bonds_to_the_centre": [{"donor": "phosphoryl O of HPO₄", "B3LYP-D4_lengths_Å": [2.117, 2.149], "ωB97M-V_bond_orders": [0.61, 0.56]}, {"donor": "H₂O", "B3LYP-D4_lengths_Å": [2.236, 2.24, 2.249, 2.262, 2.28, 2.283], "ωB97M-V_bond_orders": [0.41, 0.4, 0.4, 0.38, 0.36, 0.36]}], "ωB97M-V_charges_e": {"Hf": 1.8, "HPO₄": -1.21, "H₂O, on average": 0.24}, "the_ligands'_movable_protons_are_on": {"phosphoryl O": 1}, "most_positive_proton": {"on": "O", "ωB97M-V_charge_e": 0.453, "B3LYP-D4_bond_length_Å": 0.973}, "ωB97M-V_levels_eV": {"highest filled": -10.88, "lowest empty": 0.328}, "ωB97M-V_dipole_D": 26.72, "ωB97M-V_SMD_solvation_energy_kJ_per_mol": -1161.4, "CCSD_T1_diagnostic": 0.0143, "B3LYP-D4_zero_point_energy_kJ_per_mol": 468.1, "symmetry_number": 1, "searched": {"relaxations by the learned potential": 440, "constitutions ranked by DFT": 42, "forms that DFT began to relax": 11}, "other_forms": [{"form": "[Hf(H₂PO₄)(OH)(H₂O)₅]²⁺", "spin": "singlet", "shape": "pentagonal bipyramidal", "donors": {"phosphoryl O of H₂PO₄": 1, "H₂O": 5, "OH": 1}, "the_ligands'_movable_protons_are_on": {"phosphoryl O": 2}, "free_energy_above_it_with_no_outer_waters_kJ_per_mol": {"ωB97M-V": 1.0, "PBE0-D3(BJ)": -3.8, "r²SCAN-D4": 0.5, "LC-ωPBE-D3(BJ)": 0.1}}, {"form": "[Hf(H₂PO₄)(OH)(H₂O)₄]²⁺", "spin": "singlet", "shape": "pentagonal bipyramidal", "donors": {"phosphoryl O of H₂PO₄": 2, "OH": 1, "H₂O": 4}, "the_ligands'_movable_protons_are_on": {"phosphoryl O": 2}, "free_energy_above_it_with_no_outer_waters_kJ_per_mol": {"ωB97M-V": 0.4, "PBE0-D3(BJ)": -4.5, "r²SCAN-D4": 1.1, "LC-ωPBE-D3(BJ)": -3.2}}, {"form": "[Hf(HPO₄)(H₂O)₇]²⁺", "spin": "singlet", "shape": "tricapped trigonal prismatic", "donors": {"phosphoryl O of HPO₄": 2, "H₂O": 7}, "the_ligands'_movable_protons_are_on": {"phosphoryl O": 1}, "free_energy_above_it_with_no_outer_waters_kJ_per_mol": {"ωB97M-V": 28.8, "PBE0-D3(BJ)": 36.5, "r²SCAN-D4": 29.1, "LC-ωPBE-D3(BJ)": 36.5}}], "B3LYP-D4_harmonic_wavenumbers_cm⁻¹": "34 67 91 101 111 135 144 161 170 174 177 188 198 206 232 240 243 247 256 262 271 289 307 309 311 324 337 350 376 389 390 398 411 434 449 454 493 548 633 640 641 653 661 668 689 848 920 955 1020 1231 1558 1570 1587 1589 1596 1600 3723 3724 3727 3728 3730 3732 3742 3800 3800 3801 3804 3805 3807", "B3LYP-D4_atoms_Å": "Hf 0.000 0.000 0.000; O -0.725 1.961 -0.498; P -1.166 1.652 -1.965; O -0.722 0.147 -1.984; O -0.645 2.523 -3.041; O -2.763 1.706 -2.037; O -0.161 1.151 1.962; O -0.667 -2.117 -0.536; O 0.847 -1.279 1.644; O -2.067 -0.286 0.801; O 1.697 -1.097 -1.015; O 1.865 1.240 0.010; H -3.216 1.186 -1.349; H 0.613 1.170 2.550; H -0.441 2.076 1.847; H -0.973 -2.714 0.167; H -1.299 -2.194 -1.270; H 0.391 -1.373 2.498; H 1.248 -2.140 1.438; H -2.527 0.469 1.207; H -2.726 -0.772 0.276; H 1.458 -1.937 -1.443; H 2.288 -0.623 -1.625; H 1.783 2.164 0.298; H 2.691 0.892 0.390", "forms_compared_with_outer_waters": {"about": "Each is from its own search, and as DFT left it. Their free energies are by ωB97M-V and the learned potential's vibrations, and are unsure by about 10 kJ/mol. ", "forms": [{"form": "[Hf(HPO₄)(H₂O)₆]²⁺", "spin": "singlet", "shape": "dodecahedral", "donors": {"phosphoryl O of HPO₄": 2, "H₂O": 6}, "the_ligands'_movable_protons_are_on": {"phosphoryl O": 1}, "free_energy_kJ_per_mol": 0}, {"form": "[Hf(H₂PO₄)(OH)(H₂O)₅]²⁺", "spin": "singlet", "shape": "pentagonal bipyramidal", "donors": {"phosphoryl O of H₂PO₄": 1, "H₂O": 5, "OH": 1}, "the_ligands'_movable_protons_are_on": {"phosphoryl O": 2}, "free_energy_kJ_per_mol": 4}]}, "its_clusters_with_outer_waters": [{"hydrogen_bonds_given_to_the_outer_waters": 13, "hydrogen_bonds_taken_from_them": 4, "ωB97M-V_charge_on_them_e": 0.78, "B3LYP-D4_bonds_to_the_centre_Å": {"phosphoryl O of HPO₄": [2.167, 2.21], "H₂O": [2.183, 2.216, 2.217, 2.272, 2.275, 2.281]}, "ωB97M-V_chemical_potential_less_that_with_no_outer_waters_kJ_per_mol": -86.0}], "the_first_cluster's_B3LYP-D4_atoms_Å": "Hf 0.000 0.000 0.000; O -0.897 1.982 -0.387; P -1.465 1.690 -1.804; O -0.974 0.209 -1.925; O -1.027 2.643 -2.863; O -3.050 1.680 -1.765; O 0.459 1.357 1.763; O -1.012 -1.965 -0.165; O 1.203 -1.201 1.370; O -1.825 0.023 1.368; O 1.268 -1.301 -1.369; O 1.755 1.158 -0.704; H -3.439 0.959 -1.188; H 0.774 1.007 2.627; H 0.890 2.217 1.563; H -1.120 -2.553 0.629; H -1.788 -2.137 -0.761; H 1.247 -0.985 2.338; H 1.329 -2.197 1.258; H -2.035 0.944 1.685; H -2.641 -0.243 0.861; H 1.060 -2.265 -1.447; H 2.246 -1.224 -1.299; H 1.877 2.064 -0.304; H 2.637 0.717 -0.776; O 1.402 -3.804 1.162; H 0.505 -3.947 1.536; H 1.292 -3.981 0.203; O 0.900 -3.988 -1.596; H 0.001 -4.288 -1.807; H 1.478 -4.442 -2.229; O -3.939 -0.335 -0.254; H -3.819 -1.141 -0.815; H -4.858 -0.339 0.054; O -1.482 -1.445 3.710; H -1.719 -0.883 2.936; H -2.213 -1.355 4.340; O 0.975 -0.280 3.860; H 0.107 -0.702 4.069; H 1.552 -0.395 4.629; O -1.228 -3.568 2.000; H -1.958 -4.205 2.029; H -1.383 -2.932 2.740; O 0.353 4.700 -1.569; H -0.102 3.993 -2.088; H 0.938 5.145 -2.201; O 3.859 -0.505 -0.997; H 4.509 -0.403 -1.711; H 4.365 -0.780 -0.216; O -2.457 2.617 1.739; H -1.888 2.664 0.936; H -1.972 3.104 2.422; O 1.660 3.511 0.497; H 2.456 4.014 0.725; H 1.197 4.021 -0.221; O -3.117 -2.422 -1.759; H -3.472 -3.321 -1.818; H -2.728 -2.201 -2.647; O -1.791 -1.472 -3.895; H -1.061 -2.038 -4.190; H -1.387 -0.835 -3.255"}], "run_times": ["a search by a learned potential (OrbMol-v2, with a cheap continuum), with single points by B3LYP-D4 in C-PCM water in PySCF, 3 runs (3 to 23 atoms): 18 to 233 s each on 8 vCPUs (AMD EPYC).", "relaxation of the likeliest forms by B3LYP-D4 in C-PCM water, in PySCF (23 atoms): 755 s on 8 vCPUs (AMD EPYC).", "a search by a learned potential (OrbMol-v2, with a cheap continuum), with single points and forces by B3LYP-D4 in C-PCM water in PySCF (26 atoms): 287 s on 8 vCPUs (AMD EPYC).", "relaxation of the likeliest forms by B3LYP-D4 in C-PCM water, in PySCF, 2 runs (3 to 8 atoms): 17 to 136 s each on 4 vCPUs (AMD EPYC).", "vibrations by B3LYP-D4 in C-PCM water, in PySCF, 2 runs (3 to 8 atoms): 5 to 113 s each on 4 vCPUs (AMD EPYC).", "def2-TZVPD single points in PySCF, in four functionals in SMD water, and in ωB97M-V also in C-PCM and a vacuum, 12 runs (3 to 25 atoms): 11 to 1,151 s each on 4 vCPUs (AMD EPYC, Intel Xeon).", "vibrations by B3LYP-D4 in C-PCM water, in PySCF, 7 runs (17 to 28 atoms): 295 to 1,588 s each on 16 vCPUs (AMD EPYC, Intel Xeon).", "a search of outer waters by a learned potential (OrbMol-v2, with a cheap continuum), 9 runs (44 to 61 atoms): 655 to 1,562 s each on 32 vCPUs (AMD EPYC).", "relaxation with outer waters by B3LYP-D4 in C-PCM water, in PySCF, 11 runs (44 to 59 atoms): 554 to 1,274 s each on 16 vCPUs (AMD EPYC, Intel Xeon).", "a search of outer waters by a learned potential (OrbMol-v2, with a cheap continuum), with a closed-shell stand-in for the centre, 6 runs (56 to 61 atoms): 1,014 to 1,904 s each on 32 vCPUs (AMD EPYC, Intel Xeon).", "def2-TZVPD single points in PySCF, in three functionals in SMD water, 5 runs (44 to 56 atoms): 518 to 1,495 s each on 16 vCPUs (AMD EPYC, Intel Xeon).", "def2-TZVPD single points in PySCF, in three functionals in SMD water, 4 runs (59 to 61 atoms): 909 to 1,282 s each on 32 vCPUs (AMD EPYC, Intel Xeon).", "vibrations with outer waters by B3LYP-D4 in C-PCM water, in PySCF, 12 runs (44 to 61 atoms): 1,465 to 3,309 s each on 32 vCPUs (AMD EPYC, Intel Xeon).", "a search by a learned potential (OrbMol-v2, with a cheap continuum), with single points and forces by B3LYP-D4 in C-PCM water in PySCF, 2 runs (28 to 31 atoms): 584 to 843 s each on 16 vCPUs (AMD EPYC).", "relaxation of the likeliest forms by B3LYP-D4 in C-PCM water, in PySCF, 2 runs (28 atoms): 552 to 1,116 s each on 16 vCPUs (AMD EPYC, Intel Xeon).", "def2-TZVPD single points in PySCF, in four functionals in SMD water, and in ωB97M-V also in C-PCM and a vacuum, 3 runs (28 atoms): 661 to 1,199 s each on 8 vCPUs (AMD EPYC, Intel Xeon).", "relaxation with outer waters by B3LYP-D4 in C-PCM water, in PySCF, 4 runs (61 atoms): 1,184 to 2,048 s each on 32 vCPUs (AMD EPYC, Intel Xeon)."]}